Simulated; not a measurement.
{"formula": "ZrSeS", "space_group": "P6_3mc", "property": "spin–orbit splittings at the band edges", "method": {"name": "r²SCAN with spin–orbit coupling", "program": "dft", "known_error": "In our tests on 11 semiconductors with no atom heavier than tellurium, r²SCAN's split-off energies were typically 5% under the measured ones (in Carrier and Wei, arXiv:cond-mat/0403409), while its gaps are usually too narrow, and its spin splittings have had only one test against measurement (Sakano et al., arXiv:1205.3005)."}, "notes": ["The bands, and so the gap, were made self-consistent with spin–orbit coupling, with no atom moved."], "caution": "The crystal's structure or ground state is in some doubt; see the notes after the results.", "values": {"r²SCAN_gap_without_the_coupling_eV": 1.0, "r²SCAN_gap_with_the_coupling_eV": 0.89, "valence_top_at": "Γ", "conduction_bottom_at": "M", "valence_spin_splitting_meV": 0, "valence_spin_splitting_coefficient_α_eV_Å": "under 0.05", "conduction_spin_splitting_meV": 0, "conduction_spin_splitting_coefficient_α_eV_Å": "under 0.05"}, "measured": ["Measured on ZrSSe (alloy, P-3m1): band gap 1.32 eV (optical absorption).", "Measured on ZrSSe (P-3m1): band gap 1.46 eV (single crystal, n-type, approximate)."], "structure": {"cell": {"a": 3.732, "c": 12.207}, "sites": [["Zr", "2b", "1/3", "2/3", 0], ["Se", "2a", 0, 0, 0.1327], ["S", "2b", "1/3", "2/3", 0.3865]], "relaxed_in": "r²SCAN+rVV10", "starting_structure": "a calculated one from the Open Quantum Materials Database"}, "ground_state": {"method": "r²SCAN+rVV10", "program": "dft", "energy_above_hull_meV_per_atom": 5, "magnetic_order": "none"}, "notes_on_the_results": {"notes": ["Without the coupling, neither edge is a threefold level that lies clear of the other bands, so no split-off energy is given.", "Spins at the valence edge: the band's two branches lie within 1 meV of each other. Near Γ they have no splitting that is linear in k, or one with a coefficient under 0.05 eV Å.", "Spins at the conduction edge: the band's two branches lie within 1 meV of each other. Near M they have no splitting that is linear in k, or one with a coefficient under 0.05 eV Å. The fit gives about 0.031, which is too small to be resolved here.", "The remaining notes are on the crystal's structure and ground state.", "The crystal's relaxation began in space group Cmc2_1 with 6 atoms in the primitive cell, and ended within 0.03 Å of the higher symmetry of space group P6_3mc.", "At its size, the gap in r²SCAN+rVV10 is typically 20 to 40% too narrow, by our tests, and can be under half the real one."]}, "run_times": {"this_property": ["r²SCAN single point, 2 runs (6 atoms): 7 s (72 k-points) and 13 s (300 k-points) on 4 vCPUs (AMD EPYC).", "r²SCAN single point with band energies, 2 runs (6 atoms, 72 k-points): 9 s (bands at 13 k-points) and 15 s (bands at 102 k-points) on 4 vCPUs (AMD EPYC).", "r²SCAN+SOC single point with band energies (6 atoms, 72 k-points, with a search for the band edges over many further k-points): 17 s on 16 vCPUs (AMD EPYC).", "Together these used 7.5 vCPU-minutes."]}}